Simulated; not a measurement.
{"formula": "EuWO4", "space_group": "I4_1/a", "property": "the electronic and static permittivities, Born charges and optical vibrations at Γ", "method": {"name": "the dielectric response, starting from the crystal as relaxed in revPBE+D3", "program": "our DFT code", "as_run": ["Our DFT code calculated the response to a field and the vibrations at Γ by perturbation theory in revPBE+D3, for the relaxed crystal, in its magnetic order."], "in_general": "Perturbation theory gives the electronic permittivity and, except in most magnets, the Born charges. Where it can't take the ground state's functional, another stands in. Harmonic vibrations give the ions' part. Against measurements, r²SCAN's electronic permittivity was typically 5% off (HSE06's 2%), at worst 31% high or 66% low, and the top frequency 3%. Across 120 crystals, r²SCAN's static permittivity was typically 4% off below 20, and 21% above. Our DFT code gives the electrons' response and force constants. A repeat uses VASP. Our own scripts take slopes where runs give only forces or Berry phases, impose symmetry and sum rules, find the modes, and apply Gonze and Lee's formulas.", "caveats": ["In our tests r²SCAN's ε∞ was 7% above measurement in GaAs, but 29% in Cu₂O, whose band edge has d states."]}, "notes": ["Our DFT code calculated the response to a field and the vibrations at Γ by perturbation theory in revPBE+D3, for the relaxed crystal, in its magnetic order."], "caution": "Some of these results are doubtful; see the notes after them.", "structure": {"origin_choice": 2, "cell": {"a": 5.392, "c": 11.809}, "sites": [["Eu", "4a", 0, 0.25, 0.125], ["W", "4b", 0, 0.25, 0.625], ["O", "16f", 0.1468, 0.0095, 0.7083]], "relaxed_in": "revPBE+D3", "starting_structure": "a calculated one from the Open Quantum Materials Database"}, "values": {"electronic_permittivity": null, "static_permittivity": null, "refractive_index": null, "birefringence": null, "lowest_optical_vibration_at_Γ_in_cm⁻¹": null, "highest_vibration_at_Γ_without_the_longitudinal_shift_in_cm⁻¹": null, "highest_vibration_at_Γ_with_the_longitudinal_shift_in_cm⁻¹": null}, "notes_on_the_results": {"notes": ["This tool's values are printed only as calculated, and are too unsure to count as results. In revPBE+D3 the least direct gap is only 0.19 eV, which is under the limit that we set for relying on the response to a field.", "Electronic permittivity ε∞, with the ions held: 13.68 in the plane of a and b and 10.71 along c, with a mean of 12.69. Well below the gap and above the vibrations, the mean gives a refractive index of 3.562, and the birefringence is 0.426, with the lower index for a field along c. In revPBE+D3, whose gaps are usually too narrow, the least direct gap is only 0.19 eV, so the index and the figures that follow from it may be too large. In our tests r²SCAN's ε∞ was 7% above measurement in GaAs, but 29% in Cu₂O, whose band edge has d states.", "Born charges in e, as means over directions: Eu +2.50, W +4.52, O −1.76 (principal values −3.25, −1.06 and −0.96).", "Static permittivity, with the ions free and the cell held: 19.5 in the plane of a and b and 15.1 along c, with a mean of 18.1. Of the 5.36 that the ions add to the mean, 2.52 comes from the vibration at 118 cm⁻¹ (kinetic energy 48% Eu, 36% O and 16% W), 0.77 from that at 214 cm⁻¹ (91% O) and 0.72 from that at 752 cm⁻¹ (88% O and 12% W). The lowest vibration that adds 0.1 or more is at 114 cm⁻¹ (59% Eu and 36% W), and adds 0.39. The polar vibrations' mean frequency, weighted by what each adds and taken over inverse squares, is 150 cm⁻¹.", "Optical vibrations at Γ, without the longitudinal shift, run from 72 to 825 cm⁻¹, and number 33. The lowest one's kinetic energy is 73% W, 15% Eu and 12% O, and the highest one's 100% O. With the field that a long polar wave brings, the polar vibrations reach 781 cm⁻¹ at most, so the highest frequency is still the 825 of one that isn't polar."], "on_the_method": {"caveats": ["This tool's values are printed only as calculated, and are too unsure to count as results.", "In revPBE+D3, whose gaps are usually too narrow, the least direct gap is only 0.19 eV, so the index and the figures that follow from it may be too large.", "D3's coefficients change steeply with this crystal's size, which may have given it a false cell, energy, modulus or magnetic order."]}}, "run_times": {"this_calculation": ["Our DFT code, revPBE+D3 DFPT Γ-point phonons, permittivity and Born charges with their ground state (12 atoms, 245 k-points, 384-point k-mesh for the field's response in a reduced basis, spin-polarised): 6.4 min on 16 vCPUs (AMD EPYC)."]}}